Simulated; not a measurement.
{"formula": "Co3SnN", "space_group": "Fd-3m", "property": "optical response and colour of a metal", "method": {"name": "r²SCAN", "program": "dft", "known_error": "In our tests on 21 metals, its reflectance near 633 nm missed the measured one by 4 percentage points in the median, but by 19 to 28 in copper, TiN and AuAl₂, and in an earlier test by 38 in VN."}, "notes": ["The spectrum is that of independent particles, without local fields or spin–orbit coupling. The free electrons' damping isn't calculated, but taken as 0.1 eV. The transitions between bands are smeared by 0.1 eV, and their lifetimes, which would smooth peaks and dips, are left out.", "A reflectance is a flat surface's at normal incidence, and the colour is that of its mirror reflection in daylight. They and ε are means over polarisations. The film is free-standing and has that mean ε, and the sunlight is AM1.5G. The sphere is far smaller than the wavelength, and a value for a range is a mean over photon energy. The dip is the lowest clear local minimum from 390 to 750 nm, and its place is only rough.", "These are the figures of the magnetic order that is given, and can change much with that order. The plasma energy and colour can be far off if the moments are false. Its magnetic order, with its orbitals, has less symmetry than the structure, and so adds to any difference between polarisations. Domains, or warmth, would average that part out.", "The lowest plasmon is taken as the first energy at which ε₁ rises through zero with an ε₂ under 2, or under 5 if that zero is sharp. The strongest peak of energy loss can lie far higher. Over 8 eV ε₁ often grazes zero, so the plasmon can be many eV wide, and another zero could have counted. Its energy hasn't been tested against measurement.", "The remaining notes are on the crystal's structure and ground state.", "A non-collinear magnetic order, of which none was calculated, may be lower.", "r²SCAN can give a metal moments that are too large, or that the real one lacks, and can choose the wrong order.", "r²SCAN puts the magnetic metals Cr, Fe and Co too low in energy beside many of their compounds, so this crystal's energy above the hull may be too high."], "caution": "The crystal's structure or ground state is in some doubt; see the notes after the results.", "values": {"unscreened_plasma_energy_of_free_electrons_eV": 1.64, "polarisation_of_plasmon_and_onset": "in the direction in which the crystal conducts best", "lowest_plasmon_eV": 14.44, "interband_onset_eV": null, "reflectance_percent": {"450 nm": 50, "550 nm": 51, "633 nm": 52, "650 nm": 52}, "permittivity_at_633_nm": {"ε1": 4.7, "ε2": 22}, "dip_in_reflectance": {"wavelength_nm": 390, "reflectance_percent": 47}, "interband_ε2": {"0.5 eV": 16, "0.75 eV": 38, "1 eV": 49, "1.25 eV": 37, "1.5 eV": 29, "2 eV": 21, "3 eV": 16, "5 eV": 9.0}, "colour_CIELAB": {"L*": 77, "a*": 1, "b*": 1, "C*": 2}, "sunlight_absorbed_by_an_opaque_piece_percent": 45, "daylight_through_a_10_nm_film_percent": 22, "width_of_hyperbolic_range_eV": null, "absorption_of_a_small_sphere_in_water_um2_per_um3": {"400 to 700 nm": 13, "700 to 1350 nm": 4.1}, "mean_interband_ε2_from_800_to_2500_nm": 37}, "structure": {"origin_choice": 2, "cell": {"a": 9.965}, "sites": [["Co", "48f", 0.4364, 0.125, 0.125], ["Sn", "16c", 0, 0, 0], ["N", "16d", 0.5, 0.5, 0.5]], "relaxed_in": "r²SCAN", "starting_structure": "a calculated one from the Open Quantum Materials Database"}, "ground_state": {"method": "r²SCAN", "program": "dft", "energy_above_hull_meV_per_atom": 42, "magnetic_order": "antiferromagnetic"}, "notes_on_the_results": {"notes": ["The free electrons' plasma energy is 1.64 eV (1.8 along a, 1.6 along c and 1.6 along b). The plasmon is given for light polarised in the direction in which the crystal conducts best. That polarisation's ε₁ first rises through zero at 0.23 eV, but with an ε₂ of 33 that is too damped to count as a plasmon. The lowest zero that is sharp, or has little loss, is the plasmon at 14.44 eV.", "Up to 8 eV, the mean ε₂ of the transitions between bands has a local peak of 50 at 1.0 eV. For light polarised in the direction in which the crystal conducts best, the ε₂ of the transitions between bands is already over 1 at 0.3 eV, the lowest energy that is looked at, so no onset is given. A clear window, in which it stays under 1 just above the plasmon, is looked for only where the plasmon lies under 5 eV.", "The absorption of a small sphere of it in water has no strong, clear peak between 0.5 and 5 eV, but rises to 59 μm² per μm³ by 5 eV. The sphere's plasmon needs ε₁ near −3.5 and a small ε₂.", "From 7.73 eV to 7.82 eV, ε₁ is negative for one polarisation and positive for another, and that is the widest of several such stretches. But to count as hyperbolic it has to be larger in size than ε₂ in both, and no such range is 0.05 eV wide. Within that stretch it comes nearest at 7.78 eV, where ε is −0.06 + 3.5i along a and 0.05 + 3.6i along b.", "The order of its spins splits polarisations that the structure makes alike, so its contrast between polarisations and any hyperbolic range may owe something to that order, and aren't given as values.", "The remaining notes are on the crystal's structure and ground state.", "In its magnetic order, a distortion strains the crystal by up to 0.3% and shifts atoms by up to 0.01 Å, which is averaged out in the structure that is given."]}, "run_times": {"this_property": ["r²SCAN single point with independent-particle optics (20 atoms, 7×7×7 k-mesh, 280 bands, k·p interpolation between the k-points, spin-polarised): 5.3 min on 16 vCPUs (Intel Xeon)."]}}